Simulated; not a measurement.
{"formula": "NaIn2PaTe4", "space_group": "P2/m", "property": "electric field gradients and quadrupole couplings", "method": {"name": "r²SCAN+rVV10", "program": "dft", "known_error": "In our tests on 74 crystals, none a known magnet or with a U, 83 quadrupole couplings lay typically 10% from the measured ones, but small ones can be far off, and in four salts with nearly degenerate d orbitals Fe's Mössbauer splittings were mostly 1.6 to 3 times too large."}, "notes": ["The gradients are for atoms at rest. Vzz is the tensor's principal value of largest size. A coupling is the size of eQVzz/h, for the isotope's tabulated quadrupole moment Q (Stone, IAEA, INDC(NDS)-0833, 2021). A site's number counts its element's sites in the structure's order.", "Spin–orbit coupling is left out, which can move the gradients at and beside In, Pa and Te. In our tests it moved some heavy elements' by next to nothing, and Bi's in Bi₂Se₃ by over half.", "The gradients are those of the magnetic state, whose order, uneven filling of the orbitals or slight distortion can give a site a gradient or an asymmetry that the structure's symmetry forbids. Where it makes a site's atoms differ, the largest is given. An NQR line leaves out the hyperfine field of that order, which would split it.", "The remaining notes are on the crystal's structure and ground state.", "Few compounds of Pa have been made, so a missing competing phase is likelier than usual.", "A partly filled 5f shell has several states in r²SCAN, and a calculation can end in one that is up to 0.1 eV per atom above the lowest, with another gap and another ranking of the magnetic orders. In our tests, r²SCAN's volumes for metals with moments on uranium, plutonium or americium ran from 6% too small to 15% too large.", "The ground state's moments on protactinium are the spins alone, without the orbital moments that spin–orbit coupling brings. The real moments on protactinium, and their order, may be quite different, and in many such metals they vanish.", "DFT can miss strong correlation in the 5f bands of protactinium, so the real states at the Fermi level may be quite different.", "r²SCAN+rVV10 can give a metal moments that are too large, or that the real one lacks, and can choose the wrong order."], "caution": "Some of these results are doubtful; see the notes after them.", "values": {"sites": {"Na": {"Vzz_1e21_V_per_m2": -0.22, "asymmetry": 0.68, "isotope": "23Na", "quadrupole_coupling_size_MHz": 0.541, "highest_NQR_line_MHz": 0.291}, "In1": {"Vzz_1e21_V_per_m2": -0.46, "asymmetry": 0.34, "Vzz_axis": "towards a neighbouring Te", "isotope": "115In", "quadrupole_coupling_size_MHz": 8.64, "highest_NQR_line_MHz": 1.43}, "In2": {"Vzz_1e21_V_per_m2": 3.11, "asymmetry": 0.22, "Vzz_axis": "towards a neighbouring Te", "isotope": "115In", "quadrupole_coupling_size_MHz": 58.0, "highest_NQR_line_MHz": 9.63}, "Pa": {"Vzz_1e21_V_per_m2": null}, "Te1": {"Vzz_1e21_V_per_m2": 5.53, "asymmetry": 0.46}, "Te2": {"Vzz_1e21_V_per_m2": 11.6, "asymmetry": 0.76}}}, "structure": {"cell": {"a": 7.823, "b": 4.311, "c": 8.078, "beta": 107}, "sites": [["Na", "1a", 0, 0, 0], ["In", "1f", 0, 0.5, 0.5], ["In", "1g", 0.5, 0, 0.5], ["Pa", "1e", 0.5, 0.5, 0], ["Te", "2m", 0.2689, 0, 0.7658], ["Te", "2n", 0.2721, 0.5, 0.2465]], "relaxed_in": "r²SCAN+rVV10", "starting_structure": "a calculated one from the Alexandria database"}, "ground_state": {"method": "r²SCAN+rVV10", "program": "dft", "energy_above_hull_meV_per_atom": 90, "magnetic_order": "antiferromagnetic", "kind_of_order_is_decided_in_this_method": false}, "notes_on_the_results": {"notes": ["In 10²¹ V/m², Vzz comes out as +11.8 (asymmetry 0.17) at Pa. That isn't given as a value, since the f shell may be partly filled, and this calculation can't be relied on for which of its orbitals are filled.", "By Löwdin's projections, In1's p orbital along the axis of Vzz holds 0.41 electrons, and the two across it 0.38 each on average; In2's p orbital along the axis of Vzz holds 0.46 electrons, and the two across it 0.49 each on average. These counts move charge from anions to cations, so they compare only between sites with like neighbours, and to about 0.03 electron. In our tests an imbalance of under 0.2 electron followed the gradient poorly.", "At Na, Te1 and Te2, a coarser mesh of k-points may change the gradient by up to a quarter, or by 0.04 × 10²¹ V/m² where it is small.", "The remaining notes are on the crystal's structure and ground state.", "The magnetic order is undecided, since the lowest states are too close to rank with confidence."]}, "run_times": {"this_property": ["r²SCAN+rVV10 single point with electric field gradients, 2 runs (16 atoms, spin-polarised): 75 s (168 k-points) and 2.5 min (364 k-points) on 16 vCPUs (Intel Xeon).", "r²SCAN+rVV10 single point (16 atoms, 168 k-points, spin-polarised): 1.7 min on 16 vCPUs (Intel Xeon).", "Together these used 87 vCPU-minutes."]}}